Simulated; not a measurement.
{"series": "Core levels after adsorption of aromatic rings on bare Cu(111)", "what_changes": "the ring", "about": "These values are gathered from the members' own records, and the series may have further members that aren't given here. A pair of members is compared in the methods that have both. The methods disagree on it if two put it in opposite orders, each by more than any stated margin, and it's otherwise too close to tell if one is within that margin. Signs are counted likewise. A percentage is null where the mean size is within the margin. Agreement between methods doesn't show that they're right.", "quantities": [{"quantity": "C 1s binding energy from the Fermi level, in eV", "methods_and_checks": ["Plane-wave PAW DFT in VASP 6.6.1, as the difference of total energies with and without a core hole, corrected on a surface for the hole's periodic images. Each functional takes the same structure, which r²SCAN+rVV10 in our DFT code relaxed, mostly from a learned potential's proposal. Each element's binding energies are tied to one measured line, so the functionals' agreement on their size shows little, and it's their changes between members that test them. The runs have a frozen core, and on our test molecules r²SCAN's 2p shifts of Al, Si, P and S were on average 6 to 7% larger than all-electron PySCF's, by up to 0.6 eV, and some metals' were off by as large a share or more. A small shift whose initial- and final-state parts nearly cancel can be off by a larger one. A member with unlike atoms of an element gives the sort that its note names. Unless the quantity names an element, that atom can be of another element from one member to the next, as the one that binds comes first. Outside metals each face has its own zero, its vacuum level, so a change of binding energy between faces includes that of their potentials, and spectra wouldn't show it as it stands. Members can differ in their site and coverage, and their own records have the known errors."], "members": [{"member": "C6H6", "note": "1s of C in C6H6 (which has no bond to the surface), bonded to H and 2 C; its own record has a doubt; its sort is unchecked against measurements", "r²SCAN": 284.46, "RPBE": 284.4, "PBEsol": 284.43}, {"member": "pyridine", "note": "1s of C in pyridine, bonded to H, N and C; its sort is unchecked against measurements", "r²SCAN": 285.33, "RPBE": 285.21, "PBEsol": 285.3}, {"member": "pyrrole", "note": "1s of C in pyrrole (which has no bond to the surface), bonded to H, N and C; its own record has a doubt; its sort is unchecked against measurements", "r²SCAN": 285.36, "RPBE": 285.3, "PBEsol": 285.32}, {"member": "thiophene", "note": "1s of C in thiophene, bonded to H, C and S; its sort is unchecked against measurements", "r²SCAN": 284.78, "RPBE": 284.73, "PBEsol": 284.81}, {"member": "imidazole", "note": "1s of C in imidazole, bonded to H and 2 N; its sort is unchecked against measurements", "r²SCAN": 286.48, "RPBE": 286.35, "PBEsol": 286.42}, {"member": "triazole", "note": "1s of C in triazole, bonded to H and 2 N; the mean of 1 at 286.11 and 1 at 286.56 in r²SCAN; its own record has a doubt; its sort is unchecked against measurements", "r²SCAN": 286.33, "RPBE": 286.21, "PBEsol": 286.27}, {"member": "benzotriazole", "note": "1s of C in benzotriazole, bonded to N and 2 C; the mean of 1 at 285.80 and 1 at 286.27 in r²SCAN; its sort is unchecked against measurements", "r²SCAN": 286.03, "RPBE": 285.93, "PBEsol": 286.05}], "agreement": {"margin": 0.1, "all methods": {"on_each_member's_sign": {"agree": 7, "disagree": 0}, "on_each_pair's_order": {"agree": 20, "disagree": 0, "too_close_to_tell": 1}}, "RPBE against r²SCAN": {"on_each_member's_sign": {"agree": 7, "disagree": 0}, "on_each_pair's_order": {"agree": 20, "disagree": 0, "too_close_to_tell": 1}, "mean_difference": -0.0914, "mean_absolute_difference_as_percent_of_the_mean_size": 0.0, "mean_absolute_difference_in_changes_between_members_as_percent_of_their_mean_size": 4.3}, "PBEsol against r²SCAN": {"on_each_member's_sign": {"agree": 7, "disagree": 0}, "on_each_pair's_order": {"agree": 20, "disagree": 0, "too_close_to_tell": 1}, "mean_difference": -0.0243, "mean_absolute_difference_as_percent_of_the_mean_size": 0.0, "mean_absolute_difference_in_changes_between_members_as_percent_of_their_mean_size": 4.5}}}, {"quantity": "shift of the named atom's line from the free molecule's, in eV", "methods_and_checks": ["Plane-wave PAW DFT in VASP 6.6.1, as the difference of total energies with and without a core hole, corrected on a surface for the hole's periodic images. Each functional takes the same structure, which r²SCAN+rVV10 in our DFT code relaxed, mostly from a learned potential's proposal. Each element's binding energies are tied to one measured line, so the functionals' agreement on their size shows little, and it's their changes between members that test them. The runs have a frozen core, and on our test molecules r²SCAN's 2p shifts of Al, Si, P and S were on average 6 to 7% larger than all-electron PySCF's, by up to 0.6 eV, and some metals' were off by as large a share or more. A small shift whose initial- and final-state parts nearly cancel can be off by a larger one. A member with unlike atoms of an element gives the sort that its note names. Unless the quantity names an element, that atom can be of another element from one member to the next, as the one that binds comes first. Outside metals each face has its own zero, its vacuum level, so a change of binding energy between faces includes that of their potentials, and spectra wouldn't show it as it stands. Members can differ in their site and coverage, and their own records have the known errors."], "members": [{"member": "C6H6", "note": "1s of C in C6H6 (which has no bond to the surface), bonded to H and 2 C; counted from free C6H6's C bonded to H and 2 C; its own record has a doubt; its sort is unchecked against measurements", "r²SCAN": -1.0, "RPBE": -1.22, "PBEsol": -1.05}, {"member": "pyridine", "note": "1s of N in pyridine, bonded to 2 C, and to Cu of the surface; counted from free pyridine's N bonded to 2 C; its sort is unchecked against measurements", "r²SCAN": -0.52, "RPBE": -0.77, "PBEsol": -0.49}, {"member": "pyrrole", "note": "1s of N in pyrrole (which has no bond to the surface), bonded to H and 2 C; counted from free pyrrole's N bonded to H and 2 C; its own record has a doubt; its sort is unchecked against measurements", "r²SCAN": -0.82, "RPBE": -1.04, "PBEsol": -0.88}, {"member": "thiophene", "note": "2p3/2 of S in thiophene, bonded to 2 C, and to Cu of the surface; counted from free thiophene's S bonded to 2 C; its sort is unchecked against measurements", "r²SCAN": -0.74, "RPBE": -0.96, "PBEsol": -0.79}, {"member": "imidazole", "note": "1s of N in imidazole, bonded to 2 C, and to Cu of the surface; counted from free imidazole's N bonded to 2 C; its own record has a doubt; its sort is unchecked against measurements. With a hole in every cell the work function is under 2 eV, so the species probably draws too many electrons.", "r²SCAN": 0.23, "RPBE": 0.01, "PBEsol": 0.23}, {"member": "triazole", "note": "1s of N in triazole, bonded to C and N, and to Cu of the surface; counted from free triazole's N bonded to C and N; its sort is unchecked against measurements", "r²SCAN": -0.66, "RPBE": -0.89, "PBEsol": -0.66}, {"member": "benzotriazole", "note": "1s of N in benzotriazole, bonded to 2 N, and to Cu of the surface; counted from free benzotriazole's N bonded to 2 N; its sort is unchecked against measurements", "r²SCAN": -1.27, "RPBE": -1.42, "PBEsol": -1.11}], "agreement": {"margin": 0.1, "all methods": {"on_each_member's_sign": {"agree": 6, "disagree": 0, "too_close_to_tell": 1}, "on_each_pair's_order": {"agree": 18, "disagree": 0, "too_close_to_tell": 3}}, "RPBE against r²SCAN": {"on_each_member's_sign": {"agree": 6, "disagree": 0, "too_close_to_tell": 1}, "on_each_pair's_order": {"agree": 19, "disagree": 0, "too_close_to_tell": 2}, "mean_difference": -0.216, "mean_absolute_difference_as_percent_of_the_mean_size": 28.8, "mean_absolute_difference_in_changes_between_members_as_percent_of_their_mean_size": 5.7}, "PBEsol against r²SCAN": {"on_each_member's_sign": {"agree": 7, "disagree": 0}, "on_each_pair's_order": {"agree": 18, "disagree": 0, "too_close_to_tell": 3}, "mean_difference": 0.00429, "mean_absolute_difference_as_percent_of_the_mean_size": 6.7, "mean_absolute_difference_in_changes_between_members_as_percent_of_their_mean_size": 15.5}}}, {"quantity": "N 1s binding energy from the Fermi level, in eV", "methods_and_checks": ["Plane-wave PAW DFT in VASP 6.6.1, as the difference of total energies with and without a core hole, corrected on a surface for the hole's periodic images. Each functional takes the same structure, which r²SCAN+rVV10 in our DFT code relaxed, mostly from a learned potential's proposal. Each element's binding energies are tied to one measured line, so the functionals' agreement on their size shows little, and it's their changes between members that test them. The runs have a frozen core, and on our test molecules r²SCAN's 2p shifts of Al, Si, P and S were on average 6 to 7% larger than all-electron PySCF's, by up to 0.6 eV, and some metals' were off by as large a share or more. A small shift whose initial- and final-state parts nearly cancel can be off by a larger one. A member with unlike atoms of an element gives the sort that its note names. Unless the quantity names an element, that atom can be of another element from one member to the next, as the one that binds comes first. Outside metals each face has its own zero, its vacuum level, so a change of binding energy between faces includes that of their potentials, and spectra wouldn't show it as it stands. Members can differ in their site and coverage, and their own records have the known errors."], "members": [{"member": "pyridine", "note": "1s of N in pyridine, bonded to 2 C, and to Cu of the surface; its sort is unchecked against measurements", "r²SCAN": 399.21, "RPBE": 399.11, "PBEsol": 399.27}, {"member": "pyrrole", "note": "1s of N in pyrrole (which has no bond to the surface), bonded to H and 2 C; its own record has a doubt; its sort is unchecked against measurements", "r²SCAN": 400.51, "RPBE": 400.44, "PBEsol": 400.44}, {"member": "imidazole", "note": "1s of N in imidazole, bonded to 2 C, and to Cu of the surface; its own record has a doubt; its sort is unchecked against measurements. With a hole in every cell the work function is under 2 eV, so the species probably draws too many electrons.", "r²SCAN": 399.71, "RPBE": 399.65, "PBEsol": 399.75}, {"member": "triazole", "note": "1s of N in triazole, bonded to C and N, and to Cu of the surface; its sort is unchecked against measurements", "r²SCAN": 400.28, "RPBE": 400.2, "PBEsol": 400.33}, {"member": "benzotriazole", "note": "1s of N in benzotriazole, bonded to 2 N, and to Cu of the surface; its sort is unchecked against measurements", "r²SCAN": 400.03, "RPBE": 399.97, "PBEsol": 400.19}], "agreement": {"margin": 0.1, "all methods": {"on_each_member's_sign": {"agree": 5, "disagree": 0}, "on_each_pair's_order": {"agree": 10, "disagree": 0}}, "RPBE against r²SCAN": {"on_each_member's_sign": {"agree": 5, "disagree": 0}, "on_each_pair's_order": {"agree": 10, "disagree": 0}, "mean_difference": -0.074, "mean_absolute_difference_as_percent_of_the_mean_size": 0.0, "mean_absolute_difference_in_changes_between_members_as_percent_of_their_mean_size": 3.2}, "PBEsol against r²SCAN": {"on_each_member's_sign": {"agree": 5, "disagree": 0}, "on_each_pair's_order": {"agree": 10, "disagree": 0}, "mean_difference": 0.048, "mean_absolute_difference_as_percent_of_the_mean_size": 0.0, "mean_absolute_difference_in_changes_between_members_as_percent_of_their_mean_size": 15.1}}}, {"quantity": "shift from the substrate's own line, of a surface atom that the species has changed, in eV", "methods_and_checks": ["Plane-wave PAW DFT in VASP 6.6.1, as the difference of total energies with and without a core hole, corrected on a surface for the hole's periodic images. Each functional takes the same structure, which r²SCAN+rVV10 in our DFT code relaxed, mostly from a learned potential's proposal. Each element's binding energies are tied to one measured line, so the functionals' agreement on their size shows little, and it's their changes between members that test them. The runs have a frozen core, and on our test molecules r²SCAN's 2p shifts of Al, Si, P and S were on average 6 to 7% larger than all-electron PySCF's, by up to 0.6 eV, and some metals' were off by as large a share or more. A small shift whose initial- and final-state parts nearly cancel can be off by a larger one. A member with unlike atoms of an element gives the sort that its note names. Unless the quantity names an element, that atom can be of another element from one member to the next, as the one that binds comes first. Outside metals each face has its own zero, its vacuum level, so a change of binding energy between faces includes that of their potentials, and spectra wouldn't show it as it stands. Members can differ in their site and coverage, and their own records have the known errors."], "members": [{"member": "pyridine", "note": "2p3/2 of surface Cu bonded to 9 Cu, and to N of the species; its sort is unchecked against measurements", "r²SCAN": -0.28, "RPBE": -0.27, "PBEsol": -0.26}, {"member": "thiophene", "note": "2p3/2 of surface Cu bonded to 9 Cu, and to S of the species; its sort is unchecked against measurements", "r²SCAN": 0.04, "RPBE": 0.03, "PBEsol": 0.03}, {"member": "imidazole", "note": "2p3/2 of surface Cu bonded to 9 Cu, and to N of the species; its sort is unchecked against measurements", "r²SCAN": -0.24, "RPBE": -0.23, "PBEsol": -0.22}, {"member": "triazole", "note": "2p3/2 of surface Cu bonded to 9 Cu, and to N of the species; its sort is unchecked against measurements", "r²SCAN": -0.21, "RPBE": -0.2, "PBEsol": -0.19}, {"member": "benzotriazole", "note": "2p3/2 of surface Cu bonded to 9 Cu, and to N of the species; its sort is unchecked against measurements", "r²SCAN": -0.16, "RPBE": -0.16, "PBEsol": -0.16}], "agreement": {"margin": 0.1, "all methods": {"on_each_member's_sign": {"agree": 4, "disagree": 0, "too_close_to_tell": 1}, "on_each_pair's_order": {"agree": 4, "disagree": 0, "too_close_to_tell": 6}}, "RPBE against r²SCAN": {"on_each_member's_sign": {"agree": 4, "disagree": 0, "too_close_to_tell": 1}, "on_each_pair's_order": {"agree": 5, "disagree": 0, "too_close_to_tell": 5}, "mean_difference": 0.004, "mean_absolute_difference_as_percent_of_the_mean_size": 4.3, "mean_absolute_difference_in_changes_between_members_as_percent_of_their_mean_size": 6.9}, "PBEsol against r²SCAN": {"on_each_member's_sign": {"agree": 4, "disagree": 0, "too_close_to_tell": 1}, "on_each_pair's_order": {"agree": 4, "disagree": 0, "too_close_to_tell": 6}, "mean_difference": 0.01, "mean_absolute_difference_as_percent_of_the_mean_size": 7.5, "mean_absolute_difference_in_changes_between_members_as_percent_of_their_mean_size": 11.1}}}]}